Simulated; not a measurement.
{"material": "amorphous Al₄₉Si₂₈Hf₂₃ oxide", "nominal_atomic_percent": {"Al": 17.79, "Hf": 8.35, "O": 63.7, "Si": 10.16}, "how_its_cells_were_made": "The learned potential PET-MAD-S 1.6 cooled 6 melts of about 101 atoms (starting temperature 3900 to 4500 K) at 86 to 98 K/ps, with its pressure corrected to DFT's, to 45% of their starting temperature, and then to 300 K in a few ps. VASP, in r²SCAN+rVV10 without spin, then relaxed each glass's atoms and volume at 0 K. Springs kept the hot anions from pairing. So fast a quench leaves more disorder than a real glass has, and the composition may really crystallise or unmix.", "cell": "Number 3 of 6. One cell's values scatter about the glass's.", "atoms_in_the_cell": {"Al": 18, "Hf": 8, "O": 65, "Si": 11}, "structure": {"method": "A learned potential's quench, last relaxed in r²SCAN+rVV10 by our DFT code.", "cubic_cell_side_angstrom": 10.751, "positions_angstrom": {"Al": [[8.53, 1.71, 3.82], [3.42, 0.32, 4.72], [5.14, 1.73, 0.04], [1.68, 9.16, 4.59], [4.13, 3.5, 4.74], [6.51, 6.75, 0.75], [6.12, 9.53, 0.43], [4.82, 4.98, 10.41], [3.41, 6.38, 8.54], [5.79, 5.78, 7.4], [3.23, 10.22, 1.66], [10.15, 2.88, 0.93], [10.06, 4.48, 5.13], [3.51, 7.76, 0.54], [1.38, 7.99, 8.89], [1.71, 0.18, 7.51], [9.77, 9.62, 4.27], [9.99, 9.22, 7.06]], "Hf": [[10.03, 5.92, 0.37], [2.45, 6.09, 5.71], [10.4, 5.74, 7.82], [7.53, 3.71, 9.67], [10.12, 2.19, 8.13], [7.65, 0.3, 6.99], [7.98, 7.45, 5.44], [7.19, 3.35, 6.26]], "O": [[5.08, 0.47, 4.31], [2.42, 10.27, 5.89], [9.7, 0.31, 7.38], [1.77, 6.67, 7.68], [6.75, 4.41, 7.97], [0.33, 3.19, 4.55], [2.04, 8.53, 1.27], [9.08, 5.81, 4.23], [9.22, 4.4, 1.78], [5.07, 6.05, 9.03], [9.49, 7.4, 7.08], [8.42, 3.52, 4.13], [1.12, 1.83, 6.71], [2.41, 7.59, 4.58], [9.39, 4.05, 6.76], [4.35, 5.33, 4.33], [6.72, 5.39, 5.65], [0.57, 4.29, 0.33], [7.61, 10.46, 0.76], [9.38, 2.68, 10.03], [7.66, 1.55, 5.4], [4.64, 6.41, 0.85], [2.44, 2.63, 10.2], [0.39, 6.67, 1.85], [5.73, 0.58, 7.36], [3.25, 0.26, 8.3], [0.12, 9.14, 5.55], [6.9, 2.16, 0.33], [4.67, 0.96, 1.65], [4.48, 9.13, 1.01], [5.0, 3.27, 10.04], [2.56, 0.14, 0.23], [9.68, 0.51, 4.01], [0.79, 9.37, 8.06], [9.03, 5.19, 9.4], [9.82, 8.75, 1.17], [8.34, 6.7, 1.27], [0.79, 1.03, 9.1], [2.58, 4.01, 5.64], [9.02, 1.89, 1.91], [0.6, 1.66, 0.98], [8.37, 9.4, 5.8], [6.77, 5.31, 2.99], [2.83, 1.96, 4.61], [5.07, 8.99, 8.22], [8.68, 8.37, 3.53], [6.65, 5.09, 0.1], [7.72, 9.51, 8.35], [0.15, 6.95, 9.6], [5.32, 3.19, 5.96], [0.45, 5.59, 5.89], [0.46, 9.1, 3.22], [0.76, 3.99, 8.53], [2.89, 5.11, 9.8], [2.96, 7.78, 9.62], [6.82, 7.27, 7.34], [6.23, 7.44, 4.45], [6.79, 8.36, 1.73], [7.96, 2.18, 7.96], [2.78, 10.16, 3.36], [4.11, 6.15, 6.88], [5.36, 0.15, 9.96], [6.55, 8.04, 10.11], [6.98, 1.25, 2.82], [4.96, 2.97, 3.27]], "Si": [[1.69, 4.02, 9.88], [6.57, 8.4, 8.5], [8.42, 8.24, 1.92], [1.59, 2.7, 5.4], [0.54, 8.27, 1.87], [5.36, 1.45, 3.09], [7.73, 1.19, 1.31], [4.77, 10.59, 8.41], [8.34, 4.83, 3.11], [1.57, 1.28, 10.53], [5.86, 5.88, 4.28]]}}, "density": {"method": "The volume that VASP's r²SCAN+rVV10 gave after the learned potential's quench.", "known_error": "It was 4% from the measured density (root mean square) in 45 oxide glasses and dense films.", "g_per_cm3": 4.36}, "thermal_conductivity": {"method": "Calculated by the harmonic theory of Allen and Feldman, in r²SCAN+rVV10 without spin, by our plane-wave PAW DFT code. That relaxed the cell's atoms again at its volume, to 0.003 eV/Å, and found its force constants by perturbation theory, at 500 eV and Γ. They were interpolated to 4×4×4 wavevectors, with the long-ranged forces of the Born charges. A mode's diffusivity sums its couplings to the others by the heat flux, and we gave that sum's delta function a Gaussian's standard deviation of 1.4 meV, which is four spacings of the lower half of the modes. The modes have Bose–Einstein statistics, and the structure is frozen at every temperature. Anharmonicity, the long free paths of sound waves, any electrons' heat and a film's interfaces are left out.", "known_error": "It usually reads low, and it failed its check on films. For about 55 bulk oxide glasses at room temperature, it gave a median 0.8 of the measured value, and 0.65 to 1.1 for eight in ten. About a quarter of those were measured as diffusivities, which we multiplied by our own heat capacities. For 19 oxide and nitride films the median was 0.8 too, but that range was 0.5 to 1.6, and it predicted the changes between one laboratory's films no better than assuming none. In–Zn and In–Ga–Zn oxides read 0.45 to 0.75, and no oxide of Hf or Zr could be checked. Other temperatures are nearly unchecked, and the cold values can be much lower still, as Si₃N₄'s was at 100 K.", "at_300_k_w_per_m_k": 0.871, "along_x_y_and_z_at_300_k_w_per_m_k": [0.954, 0.879, 0.779], "by_temperature_w_per_m_k": {"100 K": 0.363, "150 K": 0.545, "200 K": 0.686, "250 K": 0.792, "300 K": 0.871, "400 K": 0.976, "500 K": 1.04, "600 K": 1.08}}, "dielectric_response": {"method": "Perturbation theory in r²SCAN+rVV10 by our DFT code, on a shifted 2×2×2 mesh, with the ions' part from the harmonic modes at Γ. One soft mode can dominate that part in a cell.", "known_error": "These weren't themselves checked against measurements. In 356 oxide cells both constants were a median 2% above those of a method in VASP, whose static constant erred by about 25% against measured oxides. That one was 1.6 to 1.8 times too high for five of nine films with much La or Zr, and only 0.4 to 0.6 of the four highest measured constants, those of Nb₂O₅, SrTa₂O₆, LaLuO₃ and a bismuth borate.", "electronic_dielectric_constant": 2.92, "static_dielectric_constant": 8.92, "mean_born_charges_e": {"Al": 2.87, "Hf": 4.49, "O": -1.89, "Si": 3.22}}, "run_times": ["r²SCAN+rVV10 relaxation, perturbation theory with a field and Allen–Feldman sums in our DFT code (102 atoms): 551 s on 16 vCPUs (AMD EPYC)."]}